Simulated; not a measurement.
{"formula": "Mg7Si8O22(O2)", "space_group": "C2/m", "property": "electric field gradients and quadrupole couplings", "method": {"name": "r²SCAN", "program": "dft", "known_error": "In our tests on 74 crystals, 83 quadrupole couplings of various elements lay typically 10% from the measured ones, and within 25% four times in five, though small ones can be far off."}, "notes": ["The gradients are for atoms at rest. Vzz is the tensor's principal value of largest size. A coupling is the size of eQVzz/h, for the isotope's tabulated quadrupole moment Q (Stone, IAEA, INDC(NDS)-0833, 2021). A site's number counts its element's sites in the structure's order.", "The remaining notes are on the crystal's structure and ground state.", "The gap in r²SCAN is typically 20 to 30% too narrow, by our tests."], "caution": "Some of these results are doubtful; see the notes after them.", "values": {"sites": {"Mg1": {"Vzz_1e21_V_per_m2": 2.42, "asymmetry": 0.3, "Vzz_axis": "at 77° to its shortest bond (to O)", "isotope": "25Mg", "quadrupole_coupling_size_MHz": 11.7, "highest_NQR_line_MHz": 3.44}, "Mg2": {"Vzz_1e21_V_per_m2": 0.97, "asymmetry": 0.31, "Vzz_axis": "towards a neighbouring O", "isotope": "25Mg", "quadrupole_coupling_size_MHz": 4.69, "highest_NQR_line_MHz": 1.38}, "Mg3": {"Vzz_1e21_V_per_m2": -1.6, "asymmetry": 0.6, "Vzz_axis": "along b", "isotope": "25Mg", "quadrupole_coupling_size_MHz": 7.7, "highest_NQR_line_MHz": 2.17}, "Mg4": {"Vzz_1e21_V_per_m2": -3.11, "asymmetry": 0.19, "Vzz_axis": "towards a neighbouring O", "isotope": "25Mg", "quadrupole_coupling_size_MHz": 15.0, "highest_NQR_line_MHz": 4.46}, "Si1": {"Vzz_1e21_V_per_m2": -3.31, "asymmetry": 0.72}, "Si2": {"Vzz_1e21_V_per_m2": -0.78, "asymmetry": 0.93}, "O1": {"Vzz_1e21_V_per_m2": 31.8, "asymmetry": 0.11, "isotope": "17O", "quadrupole_coupling_size_MHz": 19.7, "highest_NQR_line_MHz": 5.89}, "O2": {"Vzz_1e21_V_per_m2": 9.17, "asymmetry": 0.23, "isotope": "17O", "quadrupole_coupling_size_MHz": 5.68, "highest_NQR_line_MHz": 1.69}, "O3": {"Vzz_1e21_V_per_m2": 4.4, "asymmetry": 0.67, "isotope": "17O", "quadrupole_coupling_size_MHz": 2.73, "highest_NQR_line_MHz": 0.762}, "O4": {"Vzz_1e21_V_per_m2": 4.87, "asymmetry": 0.55, "isotope": "17O", "quadrupole_coupling_size_MHz": 3.01, "highest_NQR_line_MHz": 0.859}, "O5": {"Vzz_1e21_V_per_m2": 5.23, "asymmetry": 0.42, "isotope": "17O", "quadrupole_coupling_size_MHz": 3.24, "highest_NQR_line_MHz": 0.942}, "O6": {"Vzz_1e21_V_per_m2": 7.93, "asymmetry": 0.62, "isotope": "17O", "quadrupole_coupling_size_MHz": 4.91, "highest_NQR_line_MHz": 1.38}, "O7": {"Vzz_1e21_V_per_m2": 8.74, "asymmetry": 0.08, "isotope": "17O", "quadrupole_coupling_size_MHz": 5.41, "highest_NQR_line_MHz": 1.62}}}, "structure": {"cell": {"a": 9.611, "b": 18.12, "c": 5.268, "beta": 100.28}, "sites": [["Mg", "2a", 0, 0, 0], ["Mg", "4g", 0, 0.1799, 0], ["Mg", "4h", 0, 0.0999, 0.5], ["Mg", "4h", 0, 0.2638, 0.5], ["Si", "8j", 0.2062, 0.3288, 0.2451], ["Si", "8j", 0.2179, 0.4155, 0.7543], ["O", "4i", 0.0673, 0, 0.6089], ["O", "4i", 0.3351, 0, 0.2918], ["O", "8j", 0.1119, 0.0896, 0.1893], ["O", "8j", 0.1178, 0.254, 0.2207], ["O", "8j", 0.1221, 0.1786, 0.7038], ["O", "8j", 0.1526, 0.3654, 0.5018], ["O", "8j", 0.157, 0.3822, -0.0025]], "relaxed_in": "r²SCAN", "starting_structure": "a calculated one from the Alexandria database"}, "ground_state": {"method": "r²SCAN", "program": "dft", "energy_above_hull_meV_per_atom": 50, "magnetic_order": "none"}, "notes_on_the_results": {"notes": ["Where the asymmetry is near 1, Vzz's sign and axis say little."]}, "run_times": {"this_property": ["r²SCAN single point with electric field gradients (39 atoms, 105 k-points): 16 s on 16 vCPUs (AMD EPYC)."]}}